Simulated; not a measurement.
{"material": "amorphous Hf₀.₇Nb₀.₃O₂.₁₅ on GaN", "family": "amorphous insulators on GaN and silicon carbide", "design": {"channel": "GaN", "host": "Hf", "guest": "Nb", "share": 0.3, "nitrogen": 0}, "what": "one periodic stack of amorphous Hf₀.₇Nb₀.₃O₂.₁₅ and GaN(0001), with two interfaces", "formula": "Ga120Hf23Nb10H18N120O80", "method": "Quenched from the melt with the learned potential PET-MAD, and partly relaxed in r²SCAN with the channel's inner planes held. The barriers use this stack's line-up, HSE06 edges for the channel, and dielectric-dependent PBE0 edges for the vibrating glass. The channel is two mirrored halves, whose backs are capped with hydrogen and face each other across a gap.", "check_against_measurements": {"summary": "Barriers for holes were compared with 18 photoemission values from three groups, mostly of simple oxides on GaN. A change of insulator within one group's values was 0.63 eV off, against 1.03 eV for predicting no change, but among the metal oxides alone it was hardly better than predicting no change. Barriers for electrons failed the same check (1.6 eV off, no better than no change), and oxynitrides, the interface's own dipole and the other properties are unchecked.", "properties": {"barrier for holes": {"bar": "missed, with an error in a change of 0.63 eV, where 0.5 was allowed and predicting no change gives 1.03", "least_change_taken_as_resolved": "0.65 eV"}}, "failed": {"barrier for electrons": "an error in a change of 1.63 eV, against a bar of 0.50 and 1.60 for predicting no change"}}, "known_limit": "Against 12 measured cases on GaN and SiC, ten of this method's conduction edges were within about 0.8 eV, as often high as low. MgO's was about 3 eV too low, and that of an oxide of Al and Ti 1.5 eV too high. So a change in the barrier for electrons between insulators was no better than predicting none.", "caveats": ["By our own rule, a cell is partly crystallised if its cations' strongest Bragg peak is over half a perfect crystal's. Glassy ones have 0.15 to 0.4 of it, and some lie between.", "The hybrid's gaps of these glasses can miss those of real films by about 2 eV either way. Silica's is 9.9 eV against a measured 8.9 (Afanas'ev and Stesmans, 2000), and MgO's barriers on GaN are 2.3 eV for holes and 0.1 for electrons, against a measured 1.2 and 2.8 (Supardan and colleagues, 2019)."], "against_photoemission": "This very pair wasn't compared. In the check's HfO₂ on GaN, the barrier for holes is 0.31 eV above the median of 2 series of measurements (whose values span 1.3 eV). This design may miss by another amount.", "quench_ps": 13.8, "partly_crystallised": false, "strongest_bragg_peak_of_the_cations": 0.284, "barriers_ev": {"electrons": 1.475, "holes": 0.946}, "r2scan_gap_at_one_k_point_ev": 2.301, "largest_force_left_ev_angstrom": 0.048, "structure_from_learned_potential": {"lattice_angstrom": [[9.567, 5.524, 0.0], [-9.567, 5.524, 0.0], [0.0, 0.0, 46.708]], "sites_fractional": [["Ga", 0.9982, 0.5013, 0.6025], ["Ga", 0.167, 0.8373, 0.6018], ["Ga", 0.9988, 0.9991, 0.6018], ["Ga", 0.1642, 0.3355, 0.6023], ["Ga", 0.3345, 0.6725, 0.6011], ["Ga", 0.335, 0.1692, 0.6011], ["Ga", 0.5006, 0.5059, 0.5986], ["Ga", 0.6676, 0.8351, 0.5975], ["Ga", 0.5025, 0.0059, 0.601], ["Ga", 0.6681, 0.34, 0.5975], ["Ga", 0.8346, 0.6693, 0.6017], ["Ga", 0.8311, 0.1672, 0.5979], ["N", 0.1663, 0.6686, 0.5887], ["N", 0.3335, 0.0028, 0.5874], ["N", 0.1656, 0.1676, 0.5887], ["N", 0.33, 0.5032, 0.5873], ["N", 0.5003, 0.8379, 0.5868], ["N", 0.4971, 0.3371, 0.586], ["N", 0.6694, 0.6683, 0.5863], ["N", 0.8353, 0.0016, 0.5862], ["N", 0.6672, 0.1711, 0.5857], ["N", 0.8374, 0.5066, 0.5865], ["N", 0.9992, 0.8349, 0.5872], ["N", 0.0007, 0.3359, 0.5873], ["Ga", 0.1663, 0.6668, 0.546], ["Ga", 0.3331, 0.0002, 0.5455], ["Ga", 0.1664, 0.1667, 0.5459], ["Ga", 0.3322, 0.5002, 0.5452], ["Ga", 0.4994, 0.834, 0.5449], ["Ga", 0.4989, 0.3333, 0.5445], ["Ga", 0.6678, 0.6664, 0.5446], ["Ga", 0.8345, 0.0003, 0.5445], ["Ga", 0.6663, 0.1667, 0.5444], ["Ga", 0.8349, 0.5017, 0.545], ["Ga", 0.9998, 0.8334, 0.5455], ["Ga", 0.0009, 0.3345, 0.5454], ["N", 0.0, 0.5, 0.5314], ["N", 0.1667, 0.8333, 0.5314], ["N", 0.0, 0.0, 0.5314], ["N", 0.1667, 0.3333, 0.5314], ["N", 0.3333, 0.6667, 0.5314], ["N", 0.3333, 0.1667, 0.5314], ["N", 0.5, 0.5, 0.5314], ["N", 0.6667, 0.8333, 0.5314], ["N", 0.5, 0.0, 0.5314], ["N", 0.6667, 0.3333, 0.5314], ["N", 0.8333, 0.6667, 0.5314], ["N", 0.8333, 0.1667, 0.5314], ["Ga", 0.0, 0.5, 0.4895], ["Ga", 0.1667, 0.8333, 0.4895], ["Ga", 0.0, 0.0, 0.4895], ["Ga", 0.1667, 0.3333, 0.4895], ["Ga", 0.3333, 0.6667, 0.4895], ["Ga", 0.3333, 0.1667, 0.4895], ["Ga", 0.5, 0.5, 0.4895], ["Ga", 0.6667, 0.8333, 0.4895], ["Ga", 0.5, 0.0, 0.4895], ["Ga", 0.6667, 0.3333, 0.4895], ["Ga", 0.8333, 0.6667, 0.4895], ["Ga", 0.8333, 0.1667, 0.4895], ["N", 0.1667, 0.6667, 0.4758], ["N", 0.3333, 1.0, 0.4758], ["N", 0.1667, 0.1667, 0.4758], ["N", 0.3333, 0.5, 0.4758], ["N", 0.5, 0.8333, 0.4758], ["N", 0.5, 0.3333, 0.4758], ["N", 0.6667, 0.6667, 0.4758], ["N", 0.8333, 1.0, 0.4758], ["N", 0.6667, 0.1667, 0.4758], ["N", 0.8333, 0.5, 0.4758], ["N", 0.0, 0.8333, 0.4758], ["N", 1.0, 0.3333, 0.4758], ["Ga", 0.1667, 0.6667, 0.4339], ["Ga", 0.3333, 1.0, 0.4339], ["Ga", 0.1667, 0.1667, 0.4339], ["Ga", 0.3333, 0.5, 0.4339], ["Ga", 0.5, 0.8333, 0.4339], ["Ga", 0.5, 0.3333, 0.4339], ["Ga", 0.6667, 0.6667, 0.4339], ["Ga", 0.8333, 1.0, 0.4339], ["Ga", 0.6667, 0.1667, 0.4339], ["Ga", 0.8333, 0.5, 0.4339], ["Ga", 0.0, 0.8333, 0.4339], ["Ga", 1.0, 0.3333, 0.4339], ["N", 0.0, 0.5, 0.4202], ["N", 0.1667, 0.8333, 0.4202], ["N", 0.0, 0.0, 0.4202], ["N", 0.1667, 0.3333, 0.4202], ["N", 0.3333, 0.6667, 0.4202], ["N", 0.3333, 0.1667, 0.4202], ["N", 0.5, 0.5, 0.4202], ["N", 0.6667, 0.8333, 0.4202], ["N", 0.5, 0.0, 0.4202], ["N", 0.6667, 0.3333, 0.4202], ["N", 0.8333, 0.6667, 0.4202], ["N", 0.8333, 0.1667, 0.4202], ["Ga", 0.0, 0.5, 0.3783], ["Ga", 0.1667, 0.8333, 0.3783], ["Ga", 0.0, 0.0, 0.3783], ["Ga", 0.1667, 0.3333, 0.3783], ["Ga", 0.3333, 0.6667, 0.3783], ["Ga", 0.3333, 0.1667, 0.3783], ["Ga", 0.5, 0.5, 0.3783], ["Ga", 0.6667, 0.8333, 0.3783], ["Ga", 0.5, 0.0, 0.3783], ["Ga", 0.6667, 0.3333, 0.3783], ["Ga", 0.8333, 0.6667, 0.3783], ["Ga", 0.8333, 0.1667, 0.3783], ["N", 0.1667, 0.6667, 0.3646], ["N", 0.3333, 1.0, 0.3646], ["N", 0.1667, 0.1667, 0.3646], ["N", 0.3333, 0.5, 0.3646], ["N", 0.5, 0.8333, 0.3646], ["N", 0.5, 0.3333, 0.3646], ["N", 0.6667, 0.6667, 0.3646], ["N", 0.8333, 1.0, 0.3646], ["N", 0.6667, 0.1667, 0.3646], ["N", 0.8333, 0.5, 0.3646], ["N", 0.0, 0.8333, 0.3646], ["N", 1.0, 0.3333, 0.3646], ["H", 0.3333, 1.0, 0.3427], ["H", 0.1667, 0.1667, 0.3427], ["H", 0.3333, 0.5, 0.3427], ["H", 0.5, 0.8333, 0.3427], ["H", 0.6667, 0.6667, 0.3427], ["H", 0.6667, 0.1667, 0.3427], ["H", 0.8333, 0.5, 0.3427], ["H", 0.0, 0.8333, 0.3427], ["H", 1.0, 0.3333, 0.3427], ["Ga", 0.0038, 0.5047, 0.0006], ["Ga", 0.1676, 0.8356, 0.0007], ["Ga", 0.0053, 0.0057, 0.9996], ["Ga", 0.1736, 0.339, 0.9992], ["Ga", 0.3336, 0.6689, 0.0004], ["Ga", 0.3391, 0.1713, 0.0005], ["Ga", 0.5028, 0.5063, 0.999], ["Ga", 0.6678, 0.8376, 0.0011], ["Ga", 0.5053, 0.0045, 0.9999], ["Ga", 0.6702, 0.3377, 0.0007], ["Ga", 0.8375, 0.6702, 0.999], ["Ga", 0.8376, 0.1703, 0.0021], ["N", 0.1679, 0.6699, 0.0143], ["N", 0.3362, 0.002, 0.0132], ["N", 0.173, 0.1726, 0.0141], ["N", 0.3382, 0.5039, 0.0141], ["N", 0.4998, 0.8365, 0.0141], ["N", 0.5045, 0.3402, 0.0134], ["N", 0.6706, 0.6709, 0.0129], ["N", 0.837, 0.0032, 0.0139], ["N", 0.6694, 0.1707, 0.0144], ["N", 0.8363, 0.5039, 0.0142], ["N", 0.001, 0.8368, 0.0136], ["N", 0.007, 0.3387, 0.0136], ["Ga", 0.1669, 0.6669, 0.0558], ["Ga", 0.3338, 0.0002, 0.0553], ["Ga", 0.1676, 0.1678, 0.0554], ["Ga", 0.334, 0.5001, 0.0554], ["Ga", 0.4996, 0.8336, 0.0556], ["Ga", 0.5005, 0.3346, 0.0554], ["Ga", 0.6672, 0.6667, 0.0551], ["Ga", 0.8343, 0.0002, 0.0557], ["Ga", 0.6666, 0.1671, 0.0559], ["Ga", 0.8338, 0.5007, 0.0556], ["Ga", 0.9998, 0.8336, 0.0553], ["Ga", 0.002, 0.3346, 0.0555], ["N", 0.0, 0.5, 0.0693], ["N", 0.1667, 0.8333, 0.0693], ["N", 0.0, 0.0, 0.0693], ["N", 0.1667, 0.3333, 0.0693], ["N", 0.3333, 0.6667, 0.0693], ["N", 0.3333, 0.1667, 0.0693], ["N", 0.5, 0.5, 0.0693], ["N", 0.6667, 0.8333, 0.0693], ["N", 0.5, 0.0, 0.0693], ["N", 0.6667, 0.3333, 0.0693], ["N", 0.8333, 0.6667, 0.0693], ["N", 0.8333, 0.1667, 0.0693], ["Ga", 0.0, 0.5, 0.1112], ["Ga", 0.1667, 0.8333, 0.1112], ["Ga", 0.0, 0.0, 0.1112], ["Ga", 0.1667, 0.3333, 0.1112], ["Ga", 0.3333, 0.6667, 0.1112], ["Ga", 0.3333, 0.1667, 0.1112], ["Ga", 0.5, 0.5, 0.1112], ["Ga", 0.6667, 0.8333, 0.1112], ["Ga", 0.5, 0.0, 0.1112], ["Ga", 0.6667, 0.3333, 0.1112], ["Ga", 0.8333, 0.6667, 0.1112], ["Ga", 0.8333, 0.1667, 0.1112], ["N", 0.1667, 0.6667, 0.1249], ["N", 0.3333, 1.0, 0.1249], ["N", 0.1667, 0.1667, 0.1249], ["N", 0.3333, 0.5, 0.1249], ["N", 0.5, 0.8333, 0.1249], ["N", 0.5, 0.3333, 0.1249], ["N", 0.6667, 0.6667, 0.1249], ["N", 0.8333, 1.0, 0.1249], ["N", 0.6667, 0.1667, 0.1249], ["N", 0.8333, 0.5, 0.1249], ["N", 0.0, 0.8333, 0.1249], ["N", 1.0, 0.3333, 0.1249], ["Ga", 0.1667, 0.6667, 0.1668], ["Ga", 0.3333, 1.0, 0.1668], ["Ga", 0.1667, 0.1667, 0.1668], ["Ga", 0.3333, 0.5, 0.1668], ["Ga", 0.5, 0.8333, 0.1668], ["Ga", 0.5, 0.3333, 0.1668], ["Ga", 0.6667, 0.6667, 0.1668], ["Ga", 0.8333, 1.0, 0.1668], ["Ga", 0.6667, 0.1667, 0.1668], ["Ga", 0.8333, 0.5, 0.1668], ["Ga", 0.0, 0.8333, 0.1668], ["Ga", 1.0, 0.3333, 0.1668], ["N", 0.0, 0.5, 0.1805], ["N", 0.1667, 0.8333, 0.1805], ["N", 0.0, 0.0, 0.1805], ["N", 0.1667, 0.3333, 0.1805], ["N", 0.3333, 0.6667, 0.1805], ["N", 0.3333, 0.1667, 0.1805], ["N", 0.5, 0.5, 0.1805], ["N", 0.6667, 0.8333, 0.1805], ["N", 0.5, 0.0, 0.1805], ["N", 0.6667, 0.3333, 0.1805], ["N", 0.8333, 0.6667, 0.1805], ["N", 0.8333, 0.1667, 0.1805], ["Ga", 0.0, 0.5, 0.2224], ["Ga", 0.1667, 0.8333, 0.2224], ["Ga", 0.0, 0.0, 0.2224], ["Ga", 0.1667, 0.3333, 0.2224], ["Ga", 0.3333, 0.6667, 0.2224], ["Ga", 0.3333, 0.1667, 0.2224], ["Ga", 0.5, 0.5, 0.2224], ["Ga", 0.6667, 0.8333, 0.2224], ["Ga", 0.5, 0.0, 0.2224], ["Ga", 0.6667, 0.3333, 0.2224], ["Ga", 0.8333, 0.6667, 0.2224], ["Ga", 0.8333, 0.1667, 0.2224], ["N", 0.1667, 0.6667, 0.2361], ["N", 0.3333, 1.0, 0.2361], ["N", 0.1667, 0.1667, 0.2361], ["N", 0.3333, 0.5, 0.2361], ["N", 0.5, 0.8333, 0.2361], ["N", 0.5, 0.3333, 0.2361], ["N", 0.6667, 0.6667, 0.2361], ["N", 0.8333, 1.0, 0.2361], ["N", 0.6667, 0.1667, 0.2361], ["N", 0.8333, 0.5, 0.2361], ["N", 0.0, 0.8333, 0.2361], ["N", 1.0, 0.3333, 0.2361], ["H", 0.3333, 1.0, 0.258], ["H", 0.1667, 0.1667, 0.258], ["H", 0.3333, 0.5, 0.258], ["H", 0.5, 0.8333, 0.258], ["H", 0.6667, 0.6667, 0.258], ["H", 0.6667, 0.1667, 0.258], ["H", 0.8333, 0.5, 0.258], ["H", 0.0, 0.8333, 0.258], ["H", 1.0, 0.3333, 0.258], ["O", 0.0733, 0.3254, 0.862], ["O", 0.3864, 0.4349, 0.8456], ["O", 0.7525, 0.3117, 0.6814], ["O", 0.3279, 0.3534, 0.9131], ["O", 0.8933, 0.0281, 0.8548], ["O", 0.1726, 0.8557, 0.8049], ["O", 0.8364, 0.5034, 0.9166], ["Hf", 0.0142, 0.8323, 0.6673], ["O", 0.956, 0.6461, 0.6906], ["O", 0.2682, 0.537, 0.8949], ["O", 0.7511, 0.0032, 0.9101], ["O", 0.7186, 0.9574, 0.8104], ["Nb", 0.6424, 0.0161, 0.7699], ["O", 0.998, 0.7966, 0.9061], ["O", 0.3627, 0.2019, 0.6413], ["O", 0.7988, 0.4594, 0.7537], ["O", 0.837, 0.6679, 0.6424], ["O", 0.4903, 0.5328, 0.6383], ["O", 0.9714, 0.9354, 0.7979], ["Nb", 0.1525, 0.9704, 0.877], ["O", 0.8416, 0.2027, 0.9632], ["Hf", 0.6146, 0.0684, 0.8343], ["Hf", 0.6925, 0.3211, 0.8769], ["O", 0.8256, 0.1455, 0.6377], ["O", 0.7331, 0.7095, 0.8389], ["Nb", 0.0842, 0.8824, 0.7739], ["Hf", 0.4982, 0.4621, 0.7206], ["O", 0.7789, 0.1987, 0.861], ["O", 0.7116, 0.5683, 0.7074], ["Hf", 0.9054, 0.1544, 0.8864], ["Hf", 0.6323, 0.2986, 0.7686], ["O", 0.9056, 0.5131, 0.8649], ["Nb", 0.8391, 0.9004, 0.8263], ["O", 0.4831, 0.7446, 0.9147], ["Hf", 0.1866, 0.1709, 0.9379], ["O", 0.6971, 0.1868, 0.7966], ["Nb", 0.507, 0.6989, 0.6616], ["O", 0.7938, 0.0124, 0.7512], ["Hf", 0.2474, 0.3221, 0.8738], ["O", 0.9822, 0.8516, 0.855], ["O", 0.4294, 0.0945, 0.6986], ["O", 0.5252, 0.0253, 0.9601], ["Hf", 0.8909, 0.6338, 0.732], ["O", 0.9595, 0.3427, 0.9092], ["Nb", 0.295, 0.1137, 0.7173], ["O", 0.2049, 0.3482, 0.9597], ["Hf", 0.3489, 0.531, 0.9348], ["O", 0.9824, 0.5046, 0.9606], ["O", 0.9734, 0.4706, 0.6414], ["Nb", 0.4345, 0.6384, 0.7687], ["O", 0.2641, 0.0596, 0.9128], ["O", 0.5363, 0.3801, 0.6799], ["O", 0.4778, 0.9531, 0.7995], ["Hf", 0.3078, 0.796, 0.8189], ["O", 0.1718, 0.3366, 0.6425], ["O", 0.6751, 0.345, 0.9607], ["O", 0.2222, 0.0423, 0.7556], ["Nb", 0.8379, 0.3343, 0.9401], ["Hf", 0.3463, 0.772, 0.8864], ["Hf", 0.0731, 0.4986, 0.8764], ["O", 0.1506, 0.8464, 0.6403], ["O", 0.5191, 0.0435, 0.6392], ["Hf", 0.3426, 0.3563, 0.6615], ["O", 0.9127, 0.1524, 0.689], ["O", 0.0366, 0.0365, 0.9618], ["O", 0.6667, 0.4738, 0.8591], ["O", 0.3156, 0.6437, 0.9622], ["Hf", 0.8389, 0.6618, 0.8735], ["O", 0.6529, 0.8608, 0.9627], ["O", 0.6004, 0.649, 0.7422], ["O", 0.2543, 0.8913, 0.8666], ["Hf", 0.7407, 0.8398, 0.729], ["O", 0.5135, 0.5257, 0.9583], ["O", 0.6673, 0.8261, 0.6375], ["O", 0.2234, 0.1373, 0.8577], ["O", 0.3698, 0.7057, 0.6417], ["O", 0.4723, 0.8701, 0.8516], ["Hf", 0.6614, 0.5104, 0.9335], ["O", 0.2153, 0.65, 0.8509], ["O", 0.2885, 0.2703, 0.7022], ["O", 0.8385, 0.6545, 0.9592], ["Hf", 0.9124, 0.3004, 0.665], ["O", 0.301, 0.665, 0.7895], ["Hf", 0.7589, 0.5015, 0.6697], ["O", 0.683, 0.205, 0.9154], ["O", 0.1395, 0.6633, 0.9082], ["O", 0.5533, 0.3262, 0.9091], ["O", 0.5431, 0.1787, 0.8529], ["O", 0.9723, 0.9721, 0.642], ["Nb", 0.0161, 0.687, 0.935], ["O", 0.5729, 0.377, 0.7994], ["O", 0.7049, 0.6473, 0.9034], ["O", 0.6225, 0.8411, 0.6903], ["Hf", 0.5326, 0.193, 0.6624], ["O", 0.0755, 0.7337, 0.7535], ["O", 0.533, 0.8291, 0.7528], ["Nb", 0.5933, 0.9229, 0.9324], ["O", 0.6614, 0.3612, 0.636], ["O", 0.3582, 0.1763, 0.9609], ["Hf", 0.4669, 0.1354, 0.9297], ["O", 0.8653, 0.8675, 0.6933], ["O", 0.4199, 0.5446, 0.6882], ["Hf", 0.8207, 0.9804, 0.6657], ["O", 0.5327, 0.6273, 0.7988], ["O", 0.0727, 0.143, 0.9016], ["O", 0.1483, 0.9719, 0.6979], ["O", 0.889, 0.8015, 0.7489], ["O", 0.4817, 0.2936, 0.7409], ["O", 0.6019, 0.1202, 0.7461], ["Hf", 0.5635, 0.5038, 0.8269], ["O", 0.1395, 0.8079, 0.9614], ["O", 0.3496, 0.4754, 0.7479], ["O", 0.4454, 0.9533, 0.9101]]}, "structure_after_r2scan": {"lattice_angstrom": [[9.567, 5.524, 0.0], [-9.567, 5.524, 0.0], [0.0, 0.0, 46.708]], "sites_fractional": [["Ga", 0.9987, 0.4973, 0.6024], ["Ga", 0.1661, 0.8343, 0.6017], ["Ga", 0.9979, 0.9962, 0.602], ["Ga", 0.1646, 0.3328, 0.6018], ["Ga", 0.3341, 0.6703, 0.601], ["Ga", 0.3345, 0.1671, 0.6009], ["Ga", 0.5006, 0.5033, 0.5988], ["Ga", 0.6667, 0.8329, 0.5979], ["Ga", 0.5021, 0.0042, 0.601], ["Ga", 0.6678, 0.3383, 0.598], ["Ga", 0.8339, 0.6665, 0.6018], ["Ga", 0.8309, 0.165, 0.5985], ["N", 0.1659, 0.666, 0.5884], ["N", 0.3331, 0.0007, 0.5874], ["N", 0.165, 0.1645, 0.5884], ["N", 0.331, 0.5018, 0.5872], ["N", 0.5, 0.8363, 0.5868], ["N", 0.4971, 0.3352, 0.586], ["N", 0.669, 0.6664, 0.5863], ["N", 0.8346, 0.9994, 0.5864], ["N", 0.6674, 0.17, 0.5859], ["N", 0.8376, 0.5042, 0.5867], ["N", 0.9983, 0.8323, 0.5872], ["N", 0.0003, 0.3322, 0.587], ["Ga", 0.1662, 0.6665, 0.546], ["Ga", 0.3331, 0.0, 0.5456], ["Ga", 0.1662, 0.1662, 0.5459], ["Ga", 0.3324, 0.5001, 0.5453], ["Ga", 0.4994, 0.8339, 0.545], ["Ga", 0.499, 0.3332, 0.5446], ["Ga", 0.6678, 0.6663, 0.5447], ["Ga", 0.8345, 0.0002, 0.5448], ["Ga", 0.6665, 0.1668, 0.5446], ["Ga", 0.8349, 0.5015, 0.5452], ["Ga", 0.9995, 0.8331, 0.5456], ["Ga", 0.0006, 0.3338, 0.5453], ["N", 0.0, 0.5, 0.5314], ["N", 0.1667, 0.8333, 0.5314], ["N", 0.0, 0.0, 0.5314], ["N", 0.1667, 0.3333, 0.5314], ["N", 0.3333, 0.6667, 0.5314], ["N", 0.3333, 0.1667, 0.5314], ["N", 0.5, 0.5, 0.5314], ["N", 0.6667, 0.8333, 0.5314], ["N", 0.5, 0.0, 0.5314], ["N", 0.6667, 0.3333, 0.5314], ["N", 0.8333, 0.6667, 0.5314], ["N", 0.8333, 0.1667, 0.5314], ["Ga", 0.0, 0.5, 0.4895], ["Ga", 0.1667, 0.8333, 0.4895], ["Ga", 0.0, 0.0, 0.4895], ["Ga", 0.1667, 0.3333, 0.4895], ["Ga", 0.3333, 0.6667, 0.4895], ["Ga", 0.3333, 0.1667, 0.4895], ["Ga", 0.5, 0.5, 0.4895], ["Ga", 0.6667, 0.8333, 0.4895], ["Ga", 0.5, 0.0, 0.4895], ["Ga", 0.6667, 0.3333, 0.4895], ["Ga", 0.8333, 0.6667, 0.4895], ["Ga", 0.8333, 0.1667, 0.4895], ["N", 0.1667, 0.6667, 0.4758], ["N", 0.3333, 1.0, 0.4758], ["N", 0.1667, 0.1667, 0.4758], ["N", 0.3333, 0.5, 0.4758], ["N", 0.5, 0.8333, 0.4758], ["N", 0.5, 0.3333, 0.4758], ["N", 0.6667, 0.6667, 0.4758], ["N", 0.8333, 1.0, 0.4758], ["N", 0.6667, 0.1667, 0.4758], ["N", 0.8333, 0.5, 0.4758], ["N", 0.0, 0.8333, 0.4758], ["N", 1.0, 0.3333, 0.4758], ["Ga", 0.1667, 0.6667, 0.4339], ["Ga", 0.3333, 1.0, 0.4339], ["Ga", 0.1667, 0.1667, 0.4339], ["Ga", 0.3333, 0.5, 0.4339], ["Ga", 0.5, 0.8333, 0.4339], ["Ga", 0.5, 0.3333, 0.4339], ["Ga", 0.6667, 0.6667, 0.4339], ["Ga", 0.8333, 1.0, 0.4339], ["Ga", 0.6667, 0.1667, 0.4339], ["Ga", 0.8333, 0.5, 0.4339], ["Ga", 0.0, 0.8333, 0.4339], ["Ga", 1.0, 0.3333, 0.4339], ["N", 0.0, 0.5, 0.4202], ["N", 0.1667, 0.8333, 0.4202], ["N", 0.0, 0.0, 0.4202], ["N", 0.1667, 0.3333, 0.4202], ["N", 0.3333, 0.6667, 0.4202], ["N", 0.3333, 0.1667, 0.4202], ["N", 0.5, 0.5, 0.4202], ["N", 0.6667, 0.8333, 0.4202], ["N", 0.5, 0.0, 0.4202], ["N", 0.6667, 0.3333, 0.4202], ["N", 0.8333, 0.6667, 0.4202], ["N", 0.8333, 0.1667, 0.4202], ["Ga", 0.0, 0.5, 0.3783], ["Ga", 0.1667, 0.8333, 0.3783], ["Ga", 0.0, 0.0, 0.3783], ["Ga", 0.1667, 0.3333, 0.3783], ["Ga", 0.3333, 0.6667, 0.3783], ["Ga", 0.3333, 0.1667, 0.3783], ["Ga", 0.5, 0.5, 0.3783], ["Ga", 0.6667, 0.8333, 0.3783], ["Ga", 0.5, 0.0, 0.3783], ["Ga", 0.6667, 0.3333, 0.3783], ["Ga", 0.8333, 0.6667, 0.3783], ["Ga", 0.8333, 0.1667, 0.3783], ["N", 0.1667, 0.6667, 0.3646], ["N", 0.3333, 1.0, 0.3646], ["N", 0.1667, 0.1667, 0.3646], ["N", 0.3333, 0.5, 0.3646], ["N", 0.5, 0.8333, 0.3646], ["N", 0.5, 0.3333, 0.3646], ["N", 0.6667, 0.6667, 0.3646], ["N", 0.8333, 1.0, 0.3646], ["N", 0.6667, 0.1667, 0.3646], ["N", 0.8333, 0.5, 0.3646], ["N", 0.0, 0.8333, 0.3646], ["N", 1.0, 0.3333, 0.3646], ["H", 0.3333, 1.0, 0.3427], ["H", 0.1667, 0.1667, 0.3427], ["H", 0.3333, 0.5, 0.3427], ["H", 0.5, 0.8333, 0.3427], ["H", 0.6667, 0.6667, 0.3427], ["H", 0.6667, 0.1667, 0.3427], ["H", 0.8333, 0.5, 0.3427], ["H", 0.0, 0.8333, 0.3427], ["H", 1.0, 0.3333, 0.3427], ["Ga", 0.9998, 0.499, 0.0001], ["Ga", 0.1632, 0.83, 0.0003], ["Ga", 0.0009, 0.0002, 0.9999], ["Ga", 0.1698, 0.3333, 0.9993], ["Ga", 0.3299, 0.6633, 0.0001], ["Ga", 0.3352, 0.1659, 0.0003], ["Ga", 0.4993, 0.5013, 0.999], ["Ga", 0.6643, 0.8333, 0.001], ["Ga", 0.5012, 0.999, 0.9998], ["Ga", 0.6667, 0.3324, 0.0009], ["Ga", 0.8333, 0.6647, 0.9987], ["Ga", 0.8339, 0.1656, 0.0025], ["N", 0.1644, 0.6649, 0.014], ["N", 0.3323, 0.9968, 0.013], ["N", 0.1695, 0.1674, 0.014], ["N", 0.3349, 0.4988, 0.0141], ["N", 0.4963, 0.8315, 0.0141], ["N", 0.5008, 0.3352, 0.0133], ["N", 0.6675, 0.6666, 0.0127], ["N", 0.8333, 0.9986, 0.014], ["N", 0.6655, 0.1656, 0.0145], ["N", 0.8333, 0.4994, 0.014], ["N", 0.9973, 0.8312, 0.0134], ["N", 0.0038, 0.3343, 0.0136], ["Ga", 0.1664, 0.6664, 0.0555], ["Ga", 0.3332, 0.9994, 0.0552], ["Ga", 0.1672, 0.1672, 0.0554], ["Ga", 0.3337, 0.4996, 0.0554], ["Ga", 0.499, 0.8331, 0.0555], ["Ga", 0.5, 0.334, 0.0553], ["Ga", 0.6669, 0.6663, 0.055], ["Ga", 0.8337, 0.9996, 0.0557], ["Ga", 0.666, 0.1665, 0.0559], ["Ga", 0.8336, 0.5004, 0.0555], ["Ga", 0.9992, 0.8328, 0.0552], ["Ga", 0.0016, 0.3343, 0.0555], ["N", 0.0, 0.5, 0.0693], ["N", 0.1667, 0.8333, 0.0693], ["N", 0.0, 0.0, 0.0693], ["N", 0.1667, 0.3333, 0.0693], ["N", 0.3333, 0.6667, 0.0693], ["N", 0.3333, 0.1667, 0.0693], ["N", 0.5, 0.5, 0.0693], ["N", 0.6667, 0.8333, 0.0693], ["N", 0.5, 0.0, 0.0693], ["N", 0.6667, 0.3333, 0.0693], ["N", 0.8333, 0.6667, 0.0693], ["N", 0.8333, 0.1667, 0.0693], ["Ga", 0.0, 0.5, 0.1112], ["Ga", 0.1667, 0.8333, 0.1112], ["Ga", 0.0, 0.0, 0.1112], ["Ga", 0.1667, 0.3333, 0.1112], ["Ga", 0.3333, 0.6667, 0.1112], ["Ga", 0.3333, 0.1667, 0.1112], ["Ga", 0.5, 0.5, 0.1112], ["Ga", 0.6667, 0.8333, 0.1112], ["Ga", 0.5, 0.0, 0.1112], ["Ga", 0.6667, 0.3333, 0.1112], ["Ga", 0.8333, 0.6667, 0.1112], ["Ga", 0.8333, 0.1667, 0.1112], ["N", 0.1667, 0.6667, 0.1249], ["N", 0.3333, 1.0, 0.1249], ["N", 0.1667, 0.1667, 0.1249], ["N", 0.3333, 0.5, 0.1249], ["N", 0.5, 0.8333, 0.1249], ["N", 0.5, 0.3333, 0.1249], ["N", 0.6667, 0.6667, 0.1249], ["N", 0.8333, 1.0, 0.1249], ["N", 0.6667, 0.1667, 0.1249], ["N", 0.8333, 0.5, 0.1249], ["N", 0.0, 0.8333, 0.1249], ["N", 1.0, 0.3333, 0.1249], ["Ga", 0.1667, 0.6667, 0.1668], ["Ga", 0.3333, 1.0, 0.1668], ["Ga", 0.1667, 0.1667, 0.1668], ["Ga", 0.3333, 0.5, 0.1668], ["Ga", 0.5, 0.8333, 0.1668], ["Ga", 0.5, 0.3333, 0.1668], ["Ga", 0.6667, 0.6667, 0.1668], ["Ga", 0.8333, 1.0, 0.1668], ["Ga", 0.6667, 0.1667, 0.1668], ["Ga", 0.8333, 0.5, 0.1668], ["Ga", 0.0, 0.8333, 0.1668], ["Ga", 1.0, 0.3333, 0.1668], ["N", 0.0, 0.5, 0.1805], ["N", 0.1667, 0.8333, 0.1805], ["N", 0.0, 0.0, 0.1805], ["N", 0.1667, 0.3333, 0.1805], ["N", 0.3333, 0.6667, 0.1805], ["N", 0.3333, 0.1667, 0.1805], ["N", 0.5, 0.5, 0.1805], ["N", 0.6667, 0.8333, 0.1805], ["N", 0.5, 0.0, 0.1805], ["N", 0.6667, 0.3333, 0.1805], ["N", 0.8333, 0.6667, 0.1805], ["N", 0.8333, 0.1667, 0.1805], ["Ga", 0.0, 0.5, 0.2224], ["Ga", 0.1667, 0.8333, 0.2224], ["Ga", 0.0, 0.0, 0.2224], ["Ga", 0.1667, 0.3333, 0.2224], ["Ga", 0.3333, 0.6667, 0.2224], ["Ga", 0.3333, 0.1667, 0.2224], ["Ga", 0.5, 0.5, 0.2224], ["Ga", 0.6667, 0.8333, 0.2224], ["Ga", 0.5, 0.0, 0.2224], ["Ga", 0.6667, 0.3333, 0.2224], ["Ga", 0.8333, 0.6667, 0.2224], ["Ga", 0.8333, 0.1667, 0.2224], ["N", 0.1667, 0.6667, 0.2361], ["N", 0.3333, 1.0, 0.2361], ["N", 0.1667, 0.1667, 0.2361], ["N", 0.3333, 0.5, 0.2361], ["N", 0.5, 0.8333, 0.2361], ["N", 0.5, 0.3333, 0.2361], ["N", 0.6667, 0.6667, 0.2361], ["N", 0.8333, 1.0, 0.2361], ["N", 0.6667, 0.1667, 0.2361], ["N", 0.8333, 0.5, 0.2361], ["N", 0.0, 0.8333, 0.2361], ["N", 1.0, 0.3333, 0.2361], ["H", 0.3333, 1.0, 0.258], ["H", 0.1667, 0.1667, 0.258], ["H", 0.3333, 0.5, 0.258], ["H", 0.5, 0.8333, 0.258], ["H", 0.6667, 0.6667, 0.258], ["H", 0.6667, 0.1667, 0.258], ["H", 0.8333, 0.5, 0.258], ["H", 0.0, 0.8333, 0.258], ["H", 1.0, 0.3333, 0.258], ["O", 0.0594, 0.3067, 0.8618], ["O", 0.3733, 0.4106, 0.8454], ["O", 0.7437, 0.3084, 0.6816], ["O", 0.3194, 0.3353, 0.9133], ["O", 0.877, 0.0106, 0.8531], ["O", 0.1471, 0.8272, 0.805], ["O", 0.824, 0.4844, 0.9166], ["Hf", 0.0118, 0.8232, 0.6675], ["O", 0.9427, 0.6291, 0.6902], ["O", 0.2536, 0.5137, 0.8956], ["O", 0.7381, 0.9831, 0.9091], ["O", 0.6967, 0.9296, 0.8093], ["Nb", 0.6029, 0.9775, 0.7696], ["O", 0.9847, 0.775, 0.9054], ["O", 0.3622, 0.1979, 0.6409], ["O", 0.7867, 0.4292, 0.7516], ["O", 0.831, 0.661, 0.6423], ["O", 0.4935, 0.5266, 0.6387], ["O", 0.955, 0.9144, 0.7967], ["Nb", 0.1378, 0.9499, 0.8766], ["O", 0.8317, 0.1884, 0.9635], ["Hf", 0.5986, 0.0456, 0.8346], ["Hf", 0.6766, 0.3004, 0.8764], ["O", 0.8211, 0.1399, 0.638], ["O", 0.7194, 0.6884, 0.8375], ["Nb", 0.0711, 0.8616, 0.7734], ["Hf", 0.4789, 0.4498, 0.7227], ["O", 0.764, 0.1792, 0.8607], ["O", 0.7023, 0.5744, 0.7092], ["Hf", 0.8925, 0.1344, 0.8854], ["Hf", 0.6191, 0.2748, 0.7684], ["O", 0.8933, 0.4953, 0.8648], ["Nb", 0.8229, 0.8799, 0.8251], ["O", 0.4728, 0.727, 0.9146], ["Hf", 0.1753, 0.1544, 0.9377], ["O", 0.6731, 0.1584, 0.796], ["Nb", 0.5021, 0.6874, 0.6615], ["O", 0.745, 0.9576, 0.7498], ["Hf", 0.2346, 0.3051, 0.8742], ["O", 0.9659, 0.8343, 0.8548], ["O", 0.4243, 0.0852, 0.6982], ["O", 0.5129, 0.0097, 0.96], ["Hf", 0.885, 0.6086, 0.7322], ["O", 0.9425, 0.3209, 0.909], ["Nb", 0.2906, 0.1018, 0.718], ["O", 0.1952, 0.3335, 0.9598], ["Hf", 0.3373, 0.5122, 0.9352], ["O", 0.973, 0.489, 0.9602], ["O", 0.9764, 0.4574, 0.6406], ["Nb", 0.3979, 0.6115, 0.7708], ["O", 0.2485, 0.038, 0.9128], ["O", 0.5305, 0.3739, 0.6812], ["O", 0.4523, 0.9302, 0.8014], ["Hf", 0.285, 0.7747, 0.8213], ["O", 0.1762, 0.3307, 0.6414], ["O", 0.6667, 0.3318, 0.9609], ["O", 0.2126, 0.0219, 0.7556], ["Nb", 0.8236, 0.316, 0.94], ["Hf", 0.3331, 0.7495, 0.8874], ["Hf", 0.057, 0.4774, 0.8772], ["O", 0.1464, 0.8368, 0.64], ["O", 0.5177, 0.0408, 0.6391], ["Hf", 0.3382, 0.3472, 0.6623], ["O", 0.9092, 0.1459, 0.6889], ["O", 0.0262, 0.0217, 0.9619], ["O", 0.6535, 0.4529, 0.858], ["O", 0.3104, 0.6313, 0.9621], ["Hf", 0.8245, 0.6418, 0.8728], ["O", 0.6453, 0.8494, 0.9624], ["O", 0.5703, 0.6371, 0.7434], ["O", 0.2374, 0.869, 0.8649], ["Hf", 0.7339, 0.8029, 0.7273], ["O", 0.5051, 0.5112, 0.9582], ["O", 0.6629, 0.8207, 0.6375], ["O", 0.2077, 0.1176, 0.858], ["O", 0.3661, 0.6962, 0.6414], ["O", 0.4578, 0.849, 0.8526], ["Hf", 0.6491, 0.4913, 0.9333], ["O", 0.2016, 0.6276, 0.8526], ["O", 0.2793, 0.2554, 0.7021], ["O", 0.8278, 0.6391, 0.9588], ["Hf", 0.9032, 0.2937, 0.666], ["O", 0.2661, 0.6302, 0.7937], ["Hf", 0.7444, 0.4978, 0.6704], ["O", 0.6684, 0.1829, 0.9157], ["O", 0.1269, 0.6434, 0.9088], ["O", 0.5417, 0.3066, 0.909], ["O", 0.527, 0.1563, 0.8529], ["O", 0.9697, 0.9651, 0.6419], ["Nb", 0.0038, 0.6694, 0.9353], ["O", 0.5674, 0.3655, 0.798], ["O", 0.6893, 0.624, 0.9026], ["O", 0.6205, 0.8247, 0.6901], ["Hf", 0.5282, 0.1871, 0.6628], ["O", 0.0686, 0.7153, 0.7522], ["O", 0.4664, 0.7979, 0.7558], ["Nb", 0.5826, 0.9071, 0.932], ["O", 0.6574, 0.3592, 0.6363], ["O", 0.3477, 0.1619, 0.9606], ["Hf", 0.4517, 0.1146, 0.9295], ["O", 0.868, 0.8598, 0.6921], ["O", 0.4099, 0.5332, 0.6884], ["Hf", 0.8183, 0.9729, 0.6661], ["O", 0.5071, 0.6056, 0.7993], ["O", 0.0603, 0.1268, 0.9015], ["O", 0.1456, 0.9583, 0.6979], ["O", 0.8764, 0.7714, 0.7497], ["O", 0.4683, 0.2784, 0.741], ["O", 0.5719, 0.0904, 0.7462], ["Hf", 0.5496, 0.4854, 0.8262], ["O", 0.1281, 0.7935, 0.9611], ["O", 0.3234, 0.4509, 0.7483], ["O", 0.4299, 0.9323, 0.9103]]}, "definitions": "The barrier for holes is the channel's valence edge less the insulator's, and that for electrons is the insulator's conduction edge less the channel's. By our own rule, the glass's valence edge passes over one filled level for every 20 anions, which in oxides usually puts it 0.2 to 0.7 eV under the highest, and with nitrogen can put it further. Its conduction edge passes over up to as many empty levels that are spread over fewer than ten atoms.", "run_times": ["r²SCAN and HSE06 on the channel's crystal (4 atoms): 11 s on 16 vCPUs (Intel Xeon).", "melt, quench and vibrations of the glass with PET-MAD, 6 runs (104 atoms): 2,087 to 2,902 s each on 4 vCPUs (AMD EPYC).", "r²SCAN relaxation of the glass in the DFT code, 6 runs (104 atoms): 132 to 905 s each on 16 vCPUs (AMD EPYC, Intel Xeon).", "levels of the glass in the DFT code, once with HSE06 and twice with dielectric-dependent PBE0, 6 runs (104 atoms): 396 to 592 s each on 16 vCPUs (AMD EPYC, Intel Xeon).", "melt and quench of the insulator on the channel with PET-MAD, 10 runs (281 atoms): 957 to 2,094 s each on 16 vCPUs (AMD EPYC).", "r²SCAN relaxation of the stack in the DFT code, 10 runs (371 atoms): 484 to 1,614 s each on 16 vCPUs (Intel Xeon)."]}